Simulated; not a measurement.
{"formula": "ScNbO4", "space_group": "C2/c", "property": "spin–orbit splittings at the band edges", "method": {"name": "r²SCAN with spin–orbit coupling", "program": "dft", "known_error": "In our tests on 11 semiconductors with no atom heavier than tellurium, r²SCAN's split-off energies were typically 5% under the measured ones (in Carrier and Wei, arXiv:cond-mat/0403409), while its gaps are usually too narrow, and its spin splittings have had only one test against measurement (Sakano et al., arXiv:1205.3005)."}, "notes": ["The bands, and so the gap, were made self-consistent with spin–orbit coupling, with no atom moved.", "The crystal has an inversion, which with time reversal keeps every level twofold, so no band's spins are split.", "Coordinates of k are in the reciprocal axes of the conventional cell.", "The remaining notes are on the crystal's structure and ground state.", "In a wide-gap oxide of Ti, V, Nb, Ta, Mo or W, the gap in r²SCAN is typically 0 to 15% below the measured edge of absorption, by our tests."], "values": {"r²SCAN_gap_without_the_coupling_eV": 3.8, "r²SCAN_gap_with_the_coupling_eV": 3.8, "valence_top_at": "near k = (0.06, 0.02, −0.06)", "conduction_bottom_at": "near k = (0.1, 0.02, 0.42)", "valence_spin_splitting_meV": 0, "valence_spin_splitting_coefficient_α_eV_Å": 0, "conduction_spin_splitting_meV": 0, "conduction_spin_splitting_coefficient_α_eV_Å": 0}, "measured": ["Measured on ScNbO4 (monoclinic wolframite-type, P2/c): band gap 4.8 eV (powder, UV-vis diffuse reflectance)."], "structure": {"cell": {"a": 6.861, "b": 10.555, "c": 4.954, "beta": 132.81}, "sites": [["Sc", "4e", 0, 0.1283, 0.25], ["Nb", "4e", 0, 0.6125, 0.25], ["O", "8f", 0.1824, 0.2865, 0.6753], ["O", "8f", 0.2463, 0.0332, 0.7766]], "relaxed_in": "r²SCAN", "starting_structure": "a calculated one from the Open Quantum Materials Database"}, "ground_state": {"method": "r²SCAN", "program": "dft", "energy_above_hull_meV_per_atom": 29, "magnetic_order": "none"}, "notes_on_the_results": {"notes": ["Without the coupling, neither edge is a threefold level that lies clear of the other bands, so no split-off energy is given.", "The remaining notes are on the crystal's structure and ground state.", "The crystal lies 29 meV per atom above another structure of this formula, one from the Materials Project in space group P2/c."]}, "run_times": {"this_property": ["r²SCAN+SOC single point with band energies (12 atoms, 75 k-points, with a search for the band edges over many further k-points): 16 s on 16 vCPUs (AMD EPYC)."]}}